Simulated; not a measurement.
{"material": "NiGa on BeTe(001)", "family": "semiconductors under one contact", "design": {"semiconductor": "BeTe", "face": "(001)", "contact": "NiGa"}, "name": "NiGa on BeTe(001)", "semiconductor": "BeTe", "semiconductor_face": "(001)", "contact": "NiGa", "contact_structure": "CsCl type", "contact_space_group": "Pm-3m", "spin": "none, so any magnetic order is left out", "terminating_element": null, "segregated_element": null, "method": "Periodic cells of alternating semiconductor and contact, each with two interfaces and its own orientation of the contact, which takes the strain. The learned potential PET-MAD chose each cell's endings and arrangement. Our DFT code then relaxed all but the semiconductor's middle in r²SCAN (PAW, 480 eV). A barrier joins r²SCAN's Fermi level to the bulk's HSE06 band edges through the electrostatic potential in that middle, with spin–orbit coupling in the valence edge. It and the interface energy are means of the cell's two interfaces. The interface energy is against the bulk semiconductor and the strained contact, whose strain energy is the learned potential's, at the chemical potentials given, which are in the middle of any range that is left free, and against the pure element for any added atoms. That with no reservoir has each cell at the potentials that favour it least, of those that the two crystals allow. A relaxation has settled once its forces are under 0.12 eV/Å and the next step promises under 0.03 eV, or once they are under 0.35 eV/Å and two steps have gained under 0.03 eV.", "check_against_measurements": {"summary": "The calculated electron barriers were compared with 84 published values, for cleanly laid metals and a few silicides on 16 semiconductors, and their difference between two semiconductors under one contact was 0.42 eV off (root mean square), or 0.38 eV without two partly finished cases. Diamond, SiC, GaN and ZnO were then set aside, as their barriers had been 0.6 to 1.2 eV off in separate checks of changing the contact, and on the other eleven it was 0.30 eV off, against 0.58 eV for predicting none, with barriers that were 0.16 eV too low on average, and nearly 0.4 eV on ZnS, ZnTe and CdTe. The difference between two contacts on one III–V crystal was worse than predicting none, and so was that between two nitrides or other such compounds on Si or Ge. On Ge, counting a later comparison, six of the seven contacts that were calculated under 0.35 eV measure 0.49 to 0.60. The ordered alloys, InAs, GaSb, AlSb, AlP, BP, BAs, BeTe, CdSe, the polar faces of CdS, compound contacts on any of these but Si and Ge, hole barriers, interface energies and the effect of changing the face are unchecked.", "properties": {"electron barrier": {"bar": "missed, with an error in a change of 0.42 eV, against a bar of 0.40 and 1.50 for predicting no change, once two partly finished cases are counted", "least_change_taken_as_resolved": "0.45 eV"}}, "failed": {"a barrier's change between two contacts on one III–V crystal": "an error in a change of 0.22 eV, against a bar of 0.40 and 0.17 for predicting no change", "a barrier's change between two nitrides or other such compounds on Si or Ge": "an error in a change of 0.36 eV, against a bar of 0.40 and 0.26 for predicting no change"}}, "notes": ["every interface is clean and at 0 K; the search lets the outer 3 to 4 Å of each crystal mix, which for a reactive metal can take up most or all of the contact, as that may be only 11 Å thick", "the search is short and can miss the lowest arrangement, and the barriers have no image lowering or band bending", "the k-mesh is shifted to leave out the zone's centre, so states at a band's very edge aren't sampled; a negative barrier means that the Fermi level lies in the band, and its size is rough", "VASP supplied the band edges' small steps from the k-mesh to the true extrema, and the spin–orbit shift"], "caution": "Some of these results are doubtful; see the notes after them.", "electron_barrier_eV": 1.57, "hole_barrier_eV": 0.84, "hse06_band_gap_eV": 2.41, "interface_energy_J_per_m2": 0.92, "interface_energy_with_no_reservoir_J_per_m2": 1.23, "values_are": "means over the cells", "cells_without_a_result": 0, "barrier_standard_error_eV": 0.08, "barrier_standard_error_is": "from the 0.14 eV by which such a contact's cells usually scatter", "chemical_potentials_against_the_elements_eV": {"Be": -0.47, "Te": -0.47, "Ni": -0.36, "Ga": -0.36}, "cells": [{"contact_face": "(100)", "contact_strains_percent": [-1.7, -1.7], "area_angstrom2": 64.1, "formula": "Be32Ga32Ni34Te36", "electron_barrier_eV": 1.46, "hole_barrier_eV": 0.95, "interface_energy_J_per_m2": 0.73, "k_mesh": [4, 4, 1], "largest_force_eV_per_angstrom": 0.033, "relaxation_settled": true, "thickest_mixed_layer_angstrom": 0.0, "contact_atoms": 66, "contact_atoms_over_3.6_angstrom_from_the_semiconductors": 48, "structure_from_the_learned_potential": {"lattice_angstrom": [[8.005, 0.0, 0.0], [0.0, 8.005, 0.0], [1.996, 2.001, 37.43]], "species": ["Ni", "Ni", "Ni", "Ni", "Ni", "Ni", "Ni", "Ni", "Ga", "Ga", "Ga", "Ga", "Ga", "Ga", "Ga", "Ga", "Ni", "Ni", "Ni", "Ni", "Ni", "Te", "Te", "Te", "Te", "Be", "Be", "Be", "Be", "Te", "Te", "Te", "Te", "Be", "Be", "Be", "Be", "Te", "Te", "Te", "Te", "Be", "Be", "Be", "Be", "Te", "Te", "Te", "Te", "Be", "Be", "Be", "Be", "Te", "Te", "Te", "Te", "Be", "Be", "Be", "Be", "Te", "Te", "Te", "Te", "Be", "Be", "Be", "Be", "Te", "Te", "Te", "Te", "Be", "Be", "Be", "Be", "Te", "Te", "Te", "Te", "Be", "Be", "Be", "Be", "Te", "Te", "Te", "Te", "Ni", "Ni", "Ni", "Ni", "Ni", "Ga", "Ga", "Ga", "Ga", "Ga", "Ga", "Ga", "Ga", "Ni", "Ni", "Ni", "Ni", "Ni", "Ni", "Ni", "Ni", "Ga", "Ga", "Ga", "Ga", "Ga", "Ga", "Ga", "Ga", "Ni", "Ni", "Ni", "Ni", "Ni", "Ni", "Ni", "Ni", "Ga", "Ga", "Ga", "Ga", "Ga", "Ga", "Ga", "Ga"], "cartesian_positions_angstrom": [[6.009, 6.002, -15.834], [2.008, 1.999, -15.828], [2.009, 6.002, -15.796], [6.01, 1.999, -15.797], [4.051, 3.971, -15.7], [7.965, 3.972, -15.699], [4.053, 0.028, -15.698], [7.967, 0.03, -15.699], [7.943, 6.004, -14.335], [4.077, 6.003, -14.332], [2.007, 3.912, -14.276], [2.008, 0.087, -14.274], [7.992, 2.001, -14.251], [4.031, 2.001, -14.251], [6.008, 3.988, -14.132], [6.01, 0.01, -14.131], [2.006, 6.003, -13.088], [3.963, 4.036, -12.919], [0.051, 4.036, -12.92], [3.964, 7.975, -12.919], [0.052, 7.973, -12.919], [3.984, 2.004, -11.342], [0.021, 2.003, -11.343], [4.013, 6.007, -11.281], [7.997, 6.006, -11.282], [6.005, 2.0, -9.969], [2.002, 2.0, -9.921], [2.002, 6.004, -9.873], [6.004, 6.003, -9.842], [6.007, 3.98, -8.506], [6.007, 0.02, -8.503], [2.004, 3.988, -8.495], [2.004, 0.014, -8.492], [8.009, 0.005, -7.068], [8.009, 3.999, -7.071], [4.002, 3.999, -7.071], [4.002, 0.005, -7.068], [4.007, 6.002, -5.669], [4.005, 2.002, -5.662], [-0.002, 6.001, -5.669], [-0.001, 2.002, -5.662], [6.004, 2.001, -4.245], [6.004, 6.004, -4.245], [2.001, 2.001, -4.245], [2.001, 6.004, -4.245], [6.004, 4.002, -2.83], [6.004, 8.005, -2.83], [2.001, 4.002, -2.83], [2.001, 8.005, -2.83], [0.0, 0.0, -1.415], [0.0, 4.002, -1.415], [4.002, 0.0, -1.415], [4.002, 4.002, -1.415], [0.0, 2.001, 0.0], [0.0, 6.004, 0.0], [4.002, 2.001, 0.0], [4.002, 6.004, 0.0], [2.001, 6.004, 1.415], [2.001, 2.001, 1.415], [6.004, 6.004, 1.415], [6.004, 2.001, 1.415], [2.001, 8.005, 2.83], [2.001, 4.002, 2.83], [6.004, 8.005, 2.83], [6.004, 4.002, 2.83], [4.002, 4.002, 4.245], [4.002, 0.0, 4.245], [8.005, 4.002, 4.245], [8.005, 0.0, 4.245], [3.999, 6.004, 5.662], [3.999, 1.998, 5.661], [0.001, 6.004, 5.667], [0.0, 1.998, 5.666], [5.998, 2.001, 7.068], [5.998, 6.003, 7.069], [2.002, 2.001, 7.072], [2.003, 6.003, 7.073], [5.987, 4.0, 8.488], [2.011, 4.0, 8.492], [5.977, -0.001, 8.504], [2.022, -0.001, 8.509], [8.0, -0.002, 9.844], [7.999, 4.001, 9.874], [3.999, 4.0, 9.919], [4.0, -0.003, 9.975], [8.003, 1.99, 11.281], [8.003, 6.008, 11.281], [4.0, 2.019, 11.344], [4.001, 5.977, 11.344], [6.035, 5.953, 12.92], [1.968, 5.952, 12.92], [6.034, 2.039, 12.921], [1.967, 2.039, 12.922], [8.004, 3.995, 13.088], [2.01, 7.998, 14.135], [5.991, 7.998, 14.135], [4.001, 6.017, 14.255], [3.999, 1.972, 14.256], [5.913, 3.996, 14.275], [2.087, 3.996, 14.276], [8.002, 1.927, 14.338], [-0.001, 6.063, 14.337], [2.032, 6.042, 15.702], [5.974, 6.044, 15.702], [2.029, 1.952, 15.703], [5.97, 1.954, 15.704], [4.001, 7.998, 15.801], [8.003, 3.996, 15.801], [4.001, 3.997, 15.83], [-0.002, 7.998, 15.838], [4.001, 1.988, 17.251], [2.008, 8.0, 17.236], [4.003, 6.007, 17.252], [1.996, 3.998, 17.216], [-0.0, 2.0, 17.23], [5.995, 8.0, 17.236], [0.0, 5.994, 17.231], [6.008, 3.999, 17.216], [2.002, 1.998, 18.717], [0.0, 8.001, 18.717], [2.002, 6.0, 18.717], [0.0, 3.998, 18.694], [6.004, 1.998, 18.716], [4.003, 8.001, 18.74], [6.004, 6.0, 18.717], [4.003, 3.999, 18.717], [4.004, 1.994, 20.216], [2.006, 8.003, 20.202], [4.003, 6.007, 20.216], [1.994, 4.0, 20.181], [0.001, 2.006, 20.196], [6.0, 8.003, 20.202], [0.001, 5.993, 20.196], [6.013, 4.0, 20.181]]}, "structure_relaxed_in_r2scan": {"lattice_angstrom": [[8.005, 0.0, 0.0], [0.0, 8.005, 0.0], [1.995, 1.998, 37.383]], "species": ["Ni", "Ni", "Ni", "Ni", "Ni", "Ni", "Ni", "Ni", "Ga", "Ga", "Ga", "Ga", "Ga", "Ga", "Ga", "Ga", "Ni", "Ni", "Ni", "Ni", "Ni", "Te", "Te", "Te", "Te", "Be", "Be", "Be", "Be", "Te", "Te", "Te", "Te", "Be", "Be", "Be", "Be", "Te", "Te", "Te", "Te", "Be", "Be", "Be", "Be", "Te", "Te", "Te", "Te", "Be", "Be", "Be", "Be", "Te", "Te", "Te", "Te", "Be", "Be", "Be", "Be", "Te", "Te", "Te", "Te", "Be", "Be", "Be", "Be", "Te", "Te", "Te", "Te", "Be", "Be", "Be", "Be", "Te", "Te", "Te", "Te", "Be", "Be", "Be", "Be", "Te", "Te", "Te", "Te", "Ni", "Ni", "Ni", "Ni", "Ni", "Ga", "Ga", "Ga", "Ga", "Ga", "Ga", "Ga", "Ga", "Ni", "Ni", "Ni", "Ni", "Ni", "Ni", "Ni", "Ni", "Ga", "Ga", "Ga", "Ga", "Ga", "Ga", "Ga", "Ga", "Ni", "Ni", "Ni", "Ni", "Ni", "Ni", "Ni", "Ni", "Ga", "Ga", "Ga", "Ga", "Ga", "Ga", "Ga", "Ga"], "cartesian_positions_angstrom": [[6.008, 6.003, -15.803], [2.006, 2.001, -15.788], [2.006, 6.004, -15.748], [6.008, 2.001, -15.74], [4.062, 3.962, -15.68], [7.952, 3.962, -15.68], [4.062, 0.041, -15.68], [7.953, 0.041, -15.68], [7.935, 6.004, -14.326], [4.081, 6.004, -14.325], [2.005, 3.912, -14.25], [2.005, 0.09, -14.25], [7.998, 2.001, -14.246], [4.018, 2.001, -14.245], [6.007, 4.001, -14.105], [6.007, 0.002, -14.105], [2.005, 6.003, -13.089], [3.962, 4.029, -12.906], [0.048, 4.029, -12.907], [3.962, 7.978, -12.906], [0.048, 7.978, -12.906], [3.985, 2.002, -11.353], [0.022, 2.002, -11.353], [4.029, 6.004, -11.307], [7.983, 6.004, -11.308], [6.006, 2.001, -9.983], [2.003, 2.002, -9.942], [2.003, 6.004, -9.914], [6.006, 6.004, -9.862], [6.005, 3.984, -8.513], [6.005, 0.019, -8.512], [2.002, 3.997, -8.511], [2.002, 0.006, -8.511], [8.009, 0.004, -7.087], [8.009, 3.999, -7.088], [4.0, 3.999, -7.088], [4.0, 0.004, -7.087], [4.004, 6.004, -5.671], [4.002, 2.002, -5.664], [-0.001, 6.004, -5.671], [0.001, 2.002, -5.664], [6.004, 2.001, -4.245], [6.004, 6.004, -4.245], [2.001, 2.001, -4.245], [2.001, 6.004, -4.245], [6.004, 4.002, -2.83], [6.004, 8.005, -2.83], [2.001, 4.002, -2.83], [2.001, 8.005, -2.83], [0.0, 0.0, -1.415], [0.0, 4.002, -1.415], [4.002, 0.0, -1.415], [4.002, 4.002, -1.415], [0.0, 2.001, 0.0], [0.0, 6.004, 0.0], [4.002, 2.001, 0.0], [4.002, 6.004, 0.0], [2.001, 6.004, 1.415], [2.001, 2.001, 1.415], [6.004, 6.004, 1.415], [6.004, 2.001, 1.415], [2.001, 8.005, 2.83], [2.001, 4.002, 2.83], [6.004, 8.005, 2.83], [6.004, 4.002, 2.83], [4.002, 4.002, 4.245], [4.002, 0.0, 4.245], [8.005, 4.002, 4.245], [8.005, 0.0, 4.245], [4.001, 6.003, 5.665], [4.001, 2.001, 5.665], [-0.0, 6.005, 5.672], [-0.0, 1.999, 5.672], [5.999, 2.004, 7.088], [5.998, 5.998, 7.088], [2.004, 2.004, 7.09], [2.004, 5.998, 7.09], [5.996, 4.001, 8.513], [2.005, 4.001, 8.515], [5.984, -0.002, 8.513], [2.017, -0.002, 8.516], [8.002, -0.002, 9.866], [8.002, 4.0, 9.917], [4.0, 4.0, 9.946], [4.001, -0.002, 9.986], [8.002, 1.976, 11.313], [8.002, 6.024, 11.313], [4.0, 2.017, 11.359], [4.0, 5.983, 11.359], [6.028, 5.956, 12.914], [1.972, 5.956, 12.914], [6.028, 2.042, 12.915], [1.972, 2.042, 12.915], [8.002, 3.998, 13.098], [2.0, 8.001, 14.115], [6.0, 8.001, 14.115], [4.0, 6.011, 14.254], [4.0, 1.986, 14.255], [5.911, 3.999, 14.26], [2.089, 3.999, 14.26], [8.002, 1.924, 14.335], [-0.002, 6.073, 14.336], [2.041, 6.056, 15.69], [5.961, 6.056, 15.691], [2.04, 1.941, 15.69], [5.96, 1.942, 15.691], [4.0, 8.001, 15.753], [8.003, 3.998, 15.76], [4.0, 3.999, 15.799], [-0.002, 8.001, 15.815], [4.0, 1.987, 17.237], [2.014, 8.001, 17.215], [4.0, 6.011, 17.237], [2.0, 3.999, 17.187], [-0.002, 2.0, 17.205], [5.987, 8.001, 17.215], [-0.002, 5.997, 17.206], [6.001, 3.999, 17.187], [1.995, 1.994, 18.7], [-0.002, 8.001, 18.699], [1.995, 6.004, 18.701], [-0.002, 3.999, 18.648], [6.006, 1.994, 18.699], [4.001, 8.002, 18.75], [6.006, 6.004, 18.7], [4.001, 3.999, 18.699], [4.001, 1.998, 20.21], [2.002, 8.002, 20.192], [4.001, 6.0, 20.21], [1.988, 3.999, 20.16], [-0.002, 2.012, 20.182], [5.999, 8.002, 20.191], [-0.002, 5.986, 20.182], [6.013, 3.999, 20.16]]}}, {"contact_face": "(100)", "contact_strains_percent": [3.6, 3.6], "area_angstrom2": 80.1, "formula": "Be40Ga45Ni44Te45", "electron_barrier_eV": 1.64, "hole_barrier_eV": 0.77, "interface_energy_J_per_m2": 0.99, "k_mesh": [4, 4, 1], "largest_force_eV_per_angstrom": 0.079, "relaxation_settled": true, "thickest_mixed_layer_angstrom": 0.0, "contact_atoms": 89, "contact_atoms_over_3.6_angstrom_from_the_semiconductors": 67, "structure_from_the_learned_potential": {"lattice_angstrom": [[4.002, 8.005, 0.0], [-8.005, 4.002, 0.0], [-0.824, -0.388, 39.158]], "species": ["Ni", "Ni", "Ni", "Ni", "Ni", "Ni", "Ni", "Ni", "Ni", "Ga", "Ga", "Ga", "Ga", "Ga", "Ga", "Ga", "Ga", "Ga", "Ni", "Ni", "Ni", "Ni", "Te", "Te", "Te", "Te", "Te", "Be", "Be", "Be", "Be", "Be", "Te", "Te", "Te", "Te", "Te", "Be", "Be", "Be", "Be", "Be", "Te", "Te", "Te", "Te", "Te", "Be", "Be", "Be", "Be", "Be", "Te", "Te", "Te", "Te", "Te", "Be", "Be", "Be", "Be", "Be", "Te", "Te", "Te", "Te", "Te", "Be", "Be", "Be", "Be", "Be", "Te", "Te", "Te", "Te", "Te", "Be", "Be", "Be", "Be", "Be", "Te", "Te", "Te", "Te", "Te", "Be", "Be", "Be", "Be", "Be", "Te", "Te", "Te", "Te", "Te", "Be", "Be", "Be", "Be", "Be", "Te", "Te", "Te", "Te", "Te", "Ni", "Ni", "Ni", "Ni", "Ga", "Ga", "Ga", "Ga", "Ga", "Ga", "Ga", "Ga", "Ga", "Ni", "Ni", "Ni", "Ni", "Ni", "Ni", "Ni", "Ni", "Ni", "Ga", "Ga", "Ga", "Ga", "Ga", "Ga", "Ga", "Ga", "Ga", "Ni", "Ni", "Ni", "Ni", "Ni", "Ni", "Ni", "Ni", "Ni", "Ga", "Ga", "Ga", "Ga", "Ga", "Ga", "Ga", "Ga", "Ga", "Ni", "Ni", "Ni", "Ni", "Ni", "Ni", "Ni", "Ni", "Ni", "Ga", "Ga", "Ga", "Ga", "Ga", "Ga", "Ga", "Ga", "Ga"], "cartesian_positions_angstrom": [[-4.443, 9.768, -15.774], [-5.821, 7.062, -15.631], [-1.939, 1.668, -15.587], [-7.385, 4.262, -15.609], [-3.342, 5.781, -15.53], [0.663, 7.145, -15.533], [-4.274, 3.183, -15.511], [-0.278, 4.337, -15.515], [-1.957, 8.192, -15.132], [-5.428, 5.156, -14.236], [0.11, 2.231, -14.229], [-2.186, 10.473, -14.16], [2.603, 7.693, -14.19], [1.645, 4.997, -14.133], [-2.346, 3.737, -14.106], [-1.082, 6.258, -14.015], [0.138, 9.122, -14.038], [-3.885, 7.448, -13.776], [-4.248, 9.718, -13.44], [-0.302, 4.191, -12.951], [-4.374, 3.638, -12.916], [-7.437, 4.144, -12.941], [-4.009, 5.798, -11.451], [0.04, 2.138, -11.38], [-0.075, 6.063, -11.288], [0.045, 9.788, -11.31], [-3.948, 10.27, -11.141], [-5.94, 6.049, -9.984], [-1.97, 1.971, -9.945], [-2.046, 5.956, -9.928], [1.973, 6.08, -9.893], [-1.933, 9.95, -9.869], [-5.984, 8.025, -8.537], [-5.964, 4.027, -8.523], [-2.009, 3.969, -8.515], [-2.031, 7.958, -8.479], [1.996, 8.034, -8.454], [0.009, 3.997, -7.106], [-7.974, 4.008, -7.081], [-3.996, 4.006, -7.07], [-4.016, 8.009, -7.063], [-0.022, 8.004, -7.056], [-0.009, 10.008, -5.657], [-4.002, 6.004, -5.658], [-3.999, 10.012, -5.663], [0.008, 2.006, -5.67], [0.003, 5.99, -5.668], [2.001, 6.004, -4.245], [-2.001, 2.001, -4.245], [-2.001, 6.004, -4.245], [-2.001, 10.006, -4.245], [-6.004, 6.004, -4.245], [2.001, 8.005, -2.83], [-2.001, 4.002, -2.83], [-2.001, 8.005, -2.83], [-6.004, 4.002, -2.83], [-6.004, 8.005, -2.83], [-4.002, 8.005, -1.415], [0.0, 0.0, -1.415], [0.0, 4.002, -1.415], [0.0, 8.005, -1.415], [-4.002, 4.002, -1.415], [-4.002, 10.006, 0.0], [0.0, 2.001, 0.0], [0.0, 6.004, 0.0], [0.0, 10.006, 0.0], [-4.002, 6.004, 0.0], [-2.001, 6.004, 1.415], [-2.001, 10.006, 1.415], [-6.004, 6.004, 1.415], [2.001, 6.004, 1.415], [-2.001, 2.001, 1.415], [-2.001, 8.005, 2.83], [-6.004, 4.002, 2.83], [-6.004, 8.005, 2.83], [2.001, 8.005, 2.83], [-2.001, 4.002, 2.83], [0.0, 4.002, 4.245], [0.0, 8.005, 4.245], [-4.002, 4.002, 4.245], [-4.002, 8.005, 4.245], [4.002, 8.005, 4.245], [0.012, 5.999, 5.651], [-0.002, 10.005, 5.67], [-4.017, 6.006, 5.651], [-3.996, 9.997, 5.671], [-0.008, 2.008, 5.671], [-2.003, 6.003, 7.024], [-6.012, 6.037, 7.084], [2.006, 5.97, 7.083], [-2.009, 2.006, 7.091], [-1.998, 10.001, 7.093], [-2.018, 4.048, 8.478], [-1.991, 7.955, 8.478], [-6.022, 4.034, 8.494], [2.015, 7.972, 8.492], [1.998, 4.001, 8.566], [0.011, 7.888, 9.875], [-4.018, 4.11, 9.88], [-0.004, 0.0, 9.925], [-0.072, 4.038, 9.947], [-3.94, 7.965, 9.948], [-0.005, 9.999, 11.084], [-3.784, 10.016, 11.312], [-0.23, 1.986, 11.316], [0.116, 5.954, 11.423], [-4.127, 6.048, 11.428], [-6.297, 6.536, 12.889], [2.285, 5.455, 12.883], [-2.357, 1.629, 12.916], [-1.662, 10.371, 12.906], [-2.016, 6.012, 13.612], [2.042, 7.512, 14.019], [-6.08, 4.48, 14.022], [-3.614, 3.359, 14.029], [-0.416, 8.634, 14.035], [0.58, 4.48, 14.108], [-4.597, 7.518, 14.11], [-3.594, 9.961, 14.164], [-0.424, 2.032, 14.17], [-1.617, 4.137, 15.088], [-2.417, 7.868, 15.138], [-1.544, 10.496, 15.456], [-2.471, 1.508, 15.469], [-6.426, 6.473, 15.503], [2.41, 5.536, 15.503], [-0.067, 6.545, 15.441], [-3.987, 5.435, 15.438], [-0.026, -0.019, 15.618], [-5.961, 4.543, 16.832], [-3.407, 3.394, 16.751], [-0.557, 2.055, 16.848], [-3.429, 9.919, 16.842], [-0.578, 8.623, 16.75], [1.884, 7.446, 16.838], [-4.584, 7.455, 16.778], [-2.027, 5.968, 16.74], [0.583, 4.553, 16.782], [-5.35, 2.545, 18.128], [-2.621, 1.495, 18.132], [-0.053, -0.054, 18.26], [-2.563, 7.971, 18.131], [-0.091, 6.553, 18.181], [2.568, 5.404, 18.163], [-4.031, 5.406, 18.17], [-1.381, 3.996, 18.184], [1.446, 2.63, 18.155], [-6.029, 4.603, 19.522], [-3.362, 3.4, 19.524], [-0.618, 1.999, 19.536], [-3.298, 9.963, 19.533], [-0.618, 8.65, 19.505], [1.888, 7.369, 19.521], [-4.63, 7.396, 19.507], [-2.068, 5.955, 19.545], [0.668, 4.639, 19.529], [-5.266, 2.658, 20.905], [-2.676, 1.417, 20.837], [-0.078, -0.087, 20.899], [-2.633, 7.972, 20.885], [-0.164, 6.651, 20.897], [2.726, 5.364, 20.834], [-4.091, 5.364, 20.885], [-1.268, 3.988, 20.939], [1.386, 2.66, 20.849], [-6.083, 4.618, 22.233], [-3.233, 3.416, 22.28], [-0.664, 1.946, 22.229], [-3.206, 9.957, 22.297], [-0.741, 8.695, 22.276], [1.852, 7.326, 22.18], [-4.62, 7.362, 22.276], [-2.093, 5.962, 22.34], [0.713, 4.72, 22.228]]}, "structure_relaxed_in_r2scan": {"lattice_angstrom": [[4.002, 8.005, 0.0], [-8.005, 4.002, 0.0], [-0.832, -0.383, 39.152]], "species": ["Ni", "Ni", "Ni", "Ni", "Ni", "Ni", "Ni", "Ni", "Ni", "Ga", "Ga", "Ga", "Ga", "Ga", "Ga", "Ga", "Ga", "Ga", "Ni", "Ni", "Ni", "Ni", "Te", "Te", "Te", "Te", "Te", "Be", "Be", "Be", "Be", "Be", "Te", "Te", "Te", "Te", "Te", "Be", "Be", "Be", "Be", "Be", "Te", "Te", "Te", "Te", "Te", "Be", "Be", "Be", "Be", "Be", "Te", "Te", "Te", "Te", "Te", "Be", "Be", "Be", "Be", "Be", "Te", "Te", "Te", "Te", "Te", "Be", "Be", "Be", "Be", "Be", "Te", "Te", "Te", "Te", "Te", "Be", "Be", "Be", "Be", "Be", "Te", "Te", "Te", "Te", "Te", "Be", "Be", "Be", "Be", "Be", "Te", "Te", "Te", "Te", "Te", "Be", "Be", "Be", "Be", "Be", "Te", "Te", "Te", "Te", "Te", "Ni", "Ni", "Ni", "Ni", "Ga", "Ga", "Ga", "Ga", "Ga", "Ga", "Ga", "Ga", "Ga", "Ni", "Ni", "Ni", "Ni", "Ni", "Ni", "Ni", "Ni", "Ni", "Ga", "Ga", "Ga", "Ga", "Ga", "Ga", "Ga", "Ga", "Ga", "Ni", "Ni", "Ni", "Ni", "Ni", "Ni", "Ni", "Ni", "Ni", "Ga", "Ga", "Ga", "Ga", "Ga", "Ga", "Ga", "Ga", "Ga", "Ni", "Ni", "Ni", "Ni", "Ni", "Ni", "Ni", "Ni", "Ni", "Ga", "Ga", "Ga", "Ga", "Ga", "Ga", "Ga", "Ga", "Ga"], "cartesian_positions_angstrom": [[-4.425, 9.767, -15.774], [-5.761, 7.118, -15.528], [-1.941, 1.662, -15.541], [-7.438, 4.234, -15.596], [-3.371, 5.771, -15.492], [0.631, 7.162, -15.498], [-4.24, 3.189, -15.493], [-0.24, 4.312, -15.491], [-2.002, 8.16, -15.075], [-5.473, 5.133, -14.209], [0.101, 2.224, -14.196], [-2.155, 10.475, -14.122], [2.584, 7.69, -14.151], [1.621, 5.055, -14.083], [-2.327, 3.738, -14.071], [-1.104, 6.214, -14.011], [0.121, 9.106, -14.04], [-3.896, 7.444, -13.733], [-4.233, 9.728, -13.452], [-0.284, 4.186, -12.904], [-4.339, 3.7, -12.872], [-7.451, 4.135, -12.901], [-4.017, 5.847, -11.446], [0.037, 2.122, -11.364], [-0.056, 6.111, -11.3], [0.052, 9.772, -11.344], [-3.96, 10.247, -11.146], [-5.946, 6.052, -9.972], [-1.982, 1.969, -9.951], [-2.028, 5.948, -9.941], [1.965, 6.07, -9.89], [-1.928, 9.95, -9.891], [-5.983, 8.028, -8.522], [-5.96, 4.019, -8.523], [-2.006, 3.969, -8.516], [-2.025, 7.961, -8.487], [1.995, 8.031, -8.456], [0.006, 3.999, -7.104], [-7.974, 4.003, -7.088], [-3.991, 4.002, -7.076], [-4.007, 8.008, -7.069], [-0.02, 8.005, -7.064], [-0.01, 10.007, -5.657], [-4.001, 6.004, -5.66], [-3.997, 10.011, -5.663], [0.008, 2.003, -5.671], [0.001, 5.995, -5.666], [2.001, 6.004, -4.245], [-2.001, 2.001, -4.245], [-2.001, 6.004, -4.245], [-2.001, 10.006, -4.245], [-6.004, 6.004, -4.245], [2.001, 8.005, -2.83], [-2.001, 4.002, -2.83], [-2.001, 8.005, -2.83], [-6.004, 4.002, -2.83], [-6.004, 8.005, -2.83], [-4.002, 8.005, -1.415], [0.0, 0.0, -1.415], [0.0, 4.002, -1.415], [0.0, 8.005, -1.415], [-4.002, 4.002, -1.415], [-4.002, 10.006, 0.0], [0.0, 2.001, 0.0], [0.0, 6.004, 0.0], [0.0, 10.006, 0.0], [-4.002, 6.004, 0.0], [-2.001, 6.004, 1.415], [-2.001, 10.006, 1.415], [-6.004, 6.004, 1.415], [2.001, 6.004, 1.415], [-2.001, 2.001, 1.415], [-2.001, 8.005, 2.83], [-6.004, 4.002, 2.83], [-6.004, 8.005, 2.83], [2.001, 8.005, 2.83], [-2.001, 4.002, 2.83], [0.0, 4.002, 4.245], [0.0, 8.005, 4.245], [-4.002, 4.002, 4.245], [-4.002, 8.005, 4.245], [4.002, 8.005, 4.245], [0.01, 5.999, 5.655], [-0.001, 10.006, 5.668], [-4.016, 6.006, 5.655], [-3.998, 9.996, 5.67], [-0.007, 2.009, 5.67], [-2.003, 6.001, 7.036], [-6.011, 6.03, 7.088], [2.004, 5.974, 7.086], [-2.009, 2.005, 7.091], [-1.996, 10.0, 7.091], [-2.021, 4.041, 8.482], [-1.986, 7.962, 8.479], [-6.02, 4.024, 8.49], [2.012, 7.98, 8.487], [1.996, 4.001, 8.554], [0.019, 7.902, 9.887], [-4.026, 4.097, 9.891], [-0.004, -0.003, 9.919], [-0.065, 4.029, 9.946], [-3.945, 7.973, 9.939], [-0.005, 9.998, 11.134], [-3.825, 10.019, 11.309], [-0.189, 1.977, 11.313], [0.089, 5.957, 11.415], [-4.097, 6.048, 11.408], [-6.256, 6.497, 12.866], [2.247, 5.502, 12.873], [-2.278, 1.654, 12.885], [-1.739, 10.344, 12.877], [-2.012, 6.014, 13.547], [2.015, 7.54, 14.017], [-6.05, 4.454, 14.01], [-3.628, 3.334, 13.994], [-0.404, 8.659, 14.0], [0.594, 4.451, 14.095], [-4.61, 7.556, 14.089], [-3.632, 9.96, 14.16], [-0.387, 2.047, 14.162], [-1.63, 4.158, 15.04], [-2.399, 7.839, 15.092], [-1.564, 10.457, 15.443], [-2.452, 1.546, 15.45], [-6.404, 6.45, 15.509], [2.388, 5.554, 15.529], [-0.061, 6.52, 15.411], [-3.979, 5.471, 15.38], [-0.021, -0.012, 15.606], [-5.931, 4.514, 16.814], [-3.421, 3.403, 16.711], [-0.546, 2.067, 16.833], [-3.447, 9.924, 16.838], [-0.564, 8.62, 16.712], [1.87, 7.482, 16.824], [-4.583, 7.472, 16.75], [-2.024, 5.962, 16.698], [0.573, 4.533, 16.761], [-5.359, 2.506, 18.115], [-2.603, 1.538, 18.112], [-0.061, -0.047, 18.264], [-2.529, 7.952, 18.065], [-0.094, 6.516, 18.164], [2.53, 5.435, 18.159], [-4.022, 5.449, 18.135], [-1.412, 4.02, 18.14], [1.475, 2.593, 18.144], [-6.019, 4.593, 19.527], [-3.366, 3.414, 19.52], [-0.615, 2.021, 19.538], [-3.287, 9.955, 19.543], [-0.623, 8.641, 19.507], [1.866, 7.387, 19.522], [-4.616, 7.4, 19.504], [-2.077, 5.956, 19.556], [0.648, 4.629, 19.534], [-5.246, 2.676, 20.929], [-2.664, 1.434, 20.845], [-0.102, -0.077, 20.914], [-2.648, 7.958, 20.946], [-0.205, 6.655, 20.932], [2.734, 5.372, 20.817], [-4.114, 5.356, 20.92], [-1.252, 3.979, 20.979], [1.401, 2.66, 20.87], [-6.109, 4.624, 22.272], [-3.214, 3.416, 22.31], [-0.645, 1.951, 22.268], [-3.195, 9.973, 22.328], [-0.735, 8.714, 22.288], [1.821, 7.32, 22.197], [-4.623, 7.36, 22.302], [-2.108, 5.943, 22.38], [0.713, 4.726, 22.257]]}}, {"contact_face": "(100)", "contact_strains_percent": [-1.7, -1.7], "area_angstrom2": 80.1, "formula": "Be40Ga41Ni38Te45", "electron_barrier_eV": 1.6, "hole_barrier_eV": 0.81, "interface_energy_J_per_m2": 1.04, "k_mesh": [4, 4, 1], "largest_force_eV_per_angstrom": 0.076, "relaxation_settled": true, "thickest_mixed_layer_angstrom": 0.0, "contact_atoms": 79, "contact_atoms_over_3.6_angstrom_from_the_semiconductors": 57, "structure_from_the_learned_potential": {"lattice_angstrom": [[4.002, 8.005, 0.0], [-8.005, 4.002, 0.0], [-1.036, 2.015, 37.535]], "species": ["Ni", "Ni", "Ni", "Ni", "Ni", "Ni", "Ni", "Ni", "Ni", "Ni", "Ga", "Ga", "Ga", "Ga", "Ga", "Ga", "Ga", "Ga", "Ga", "Ga", "Ni", "Ni", "Ni", "Ni", "Te", "Te", "Te", "Te", "Te", "Be", "Be", "Be", "Be", "Be", "Te", "Te", "Te", "Te", "Te", "Be", "Be", "Be", "Be", "Be", "Te", "Te", "Te", "Te", "Te", "Be", "Be", "Be", "Be", "Be", "Te", "Te", "Te", "Te", "Te", "Be", "Be", "Be", "Be", "Be", "Te", "Te", "Te", "Te", "Te", "Be", "Be", "Be", "Be", "Be", "Te", "Te", "Te", "Te", "Te", "Be", "Be", "Be", "Be", "Be", "Te", "Te", "Te", "Te", "Te", "Be", "Be", "Be", "Be", "Be", "Te", "Te", "Te", "Te", "Te", "Be", "Be", "Be", "Be", "Be", "Te", "Te", "Te", "Te", "Te", "Ga", "Ni", "Ni", "Ni", "Ni", "Ga", "Ga", "Ga", "Ga", "Ga", "Ga", "Ga", "Ga", "Ga", "Ga", "Ni", "Ni", "Ni", "Ni", "Ni", "Ni", "Ni", "Ni", "Ni", "Ni", "Ga", "Ga", "Ga", "Ga", "Ga", "Ga", "Ga", "Ga", "Ga", "Ga", "Ni", "Ni", "Ni", "Ni", "Ni", "Ni", "Ni", "Ni", "Ni", "Ni", "Ga", "Ga", "Ga", "Ga", "Ga", "Ga", "Ga", "Ga", "Ga", "Ga"], "cartesian_positions_angstrom": [[-3.807, 9.408, -15.858], [-4.205, 6.613, -15.851], [1.335, 5.814, -15.788], [-1.288, 6.193, -15.775], [-4.545, 3.806, -15.704], [-7.454, 4.219, -15.708], [0.931, 2.955, -15.738], [-0.906, 9.043, -15.721], [1.764, 8.676, -15.555], [-1.716, 3.34, -15.569], [-2.859, 5.04, -14.337], [2.891, 6.972, -14.336], [-2.428, 7.812, -14.352], [-5.555, 8.199, -14.356], [-5.894, 5.386, -14.237], [-2.094, 10.626, -14.239], [0.205, 7.399, -14.175], [-0.166, 4.617, -14.177], [-3.404, 2.236, -14.132], [-0.569, 1.783, -14.12], [-3.831, 9.33, -13.316], [-4.154, 6.681, -13.317], [-7.532, 3.958, -12.874], [-4.452, 4.048, -12.883], [-0.0, 6.006, -11.639], [0.013, 10.022, -11.362], [-0.004, 1.988, -11.359], [-4.043, 5.852, -11.084], [-3.958, 10.161, -11.083], [1.896, 6.035, -10.001], [-1.898, 5.974, -9.995], [-2.0, 2.001, -9.97], [-1.923, 10.021, -9.835], [-6.076, 5.992, -9.831], [-1.957, 7.97, -8.522], [1.949, 8.009, -8.521], [1.964, 4.042, -8.522], [-1.942, 3.996, -8.521], [-6.001, 4.002, -8.419], [-4.0, 8.006, -7.118], [3.966, 7.986, -7.07], [-3.962, 4.024, -7.071], [0.0, 8.006, -7.052], [0.005, 4.004, -7.052], [0.006, 10.019, -5.662], [-3.995, 6.022, -5.673], [-4.008, 9.986, -5.674], [-0.004, 1.989, -5.662], [0.001, 6.003, -5.647], [2.001, 6.004, -4.245], [-2.001, 2.001, -4.245], [-2.001, 6.004, -4.245], [-2.001, 10.006, -4.245], [-6.004, 6.004, -4.245], [2.001, 8.005, -2.83], [-2.001, 4.002, -2.83], [-2.001, 8.005, -2.83], [-6.004, 4.002, -2.83], [-6.004, 8.005, -2.83], [-4.002, 8.005, -1.415], [0.0, 0.0, -1.415], [0.0, 4.002, -1.415], [0.0, 8.005, -1.415], [-4.002, 4.002, -1.415], [-4.002, 10.006, 0.0], [0.0, 2.001, 0.0], [0.0, 6.004, 0.0], [0.0, 10.006, 0.0], [-4.002, 6.004, 0.0], [-2.001, 6.004, 1.415], [-2.001, 10.006, 1.415], [-6.004, 6.004, 1.415], [2.001, 6.004, 1.415], [-2.001, 2.001, 1.415], [-2.001, 8.005, 2.83], [-6.004, 4.002, 2.83], [-6.004, 8.005, 2.83], [2.001, 8.005, 2.83], [-2.001, 4.002, 2.83], [0.0, 4.002, 4.245], [0.0, 8.005, 4.245], [-4.002, 4.002, 4.245], [-4.002, 8.005, 4.245], [4.002, 8.005, 4.245], [0.007, 6.002, 5.659], [0.011, 10.001, 5.664], [-4.007, 6.002, 5.666], [-4.005, 10.004, 5.656], [-0.015, 2.004, 5.67], [-1.996, 9.974, 7.051], [-1.995, 5.986, 7.062], [-6.018, 6.039, 7.071], [2.004, 6.026, 7.079], [-2.007, 1.986, 7.105], [-6.081, 3.987, 8.418], [-1.962, 7.966, 8.498], [-1.97, 4.0, 8.5], [-5.951, 8.06, 8.51], [1.934, 7.989, 8.574], [-4.072, 3.999, 9.743], [3.952, 7.989, 9.904], [0.063, 4.065, 9.922], [-3.912, 8.03, 9.932], [-0.064, 7.879, 10.067], [-4.0, 5.942, 11.188], [-0.24, 10.079, 11.22], [0.236, 2.013, 11.198], [-3.918, 10.014, 11.402], [-0.026, 5.884, 11.616], [-2.004, 2.631, 12.426], [-2.334, 5.252, 12.951], [-5.852, 5.924, 12.943], [-1.969, 10.824, 12.992], [-5.482, 8.72, 12.989], [-4.361, 4.216, 14.151], [-4.029, 7.034, 14.188], [-7.249, 4.567, 14.295], [-1.991, 1.022, 14.367], [-3.668, 9.772, 14.335], [1.563, 6.258, 14.43], [-1.227, 6.65, 14.457], [-0.795, 9.387, 14.436], [1.127, 3.457, 14.445], [-1.544, 3.797, 14.591], [0.381, 7.811, 15.785], [-2.927, 5.436, 15.778], [-5.606, 5.792, 15.745], [-6.046, 2.987, 15.787], [3.226, 7.448, 15.844], [-5.183, 8.663, 15.91], [-2.526, 8.205, 15.891], [-0.367, 2.196, 15.966], [0.053, 5.05, 16.005], [-3.265, 2.61, 15.98], [-2.022, 0.995, 17.337], [1.632, 6.246, 17.406], [1.255, 3.394, 17.367], [-7.168, 4.602, 17.344], [-0.878, 9.409, 17.346], [-1.252, 6.622, 17.342], [-1.639, 3.835, 17.346], [-3.618, 9.851, 17.398], [-4.065, 6.993, 17.344], [-4.479, 4.236, 17.299], [0.365, 7.843, 18.825], [-0.032, 4.994, 18.799], [-0.404, 2.212, 18.792], [3.206, 7.461, 18.894], [-2.439, 8.196, 18.839], [-2.858, 5.397, 18.809], [-3.252, 2.641, 18.764], [-5.208, 8.584, 18.92], [-5.599, 5.801, 18.9], [-6.013, 3.066, 18.892], [-2.06, 1.07, 20.308], [1.535, 6.219, 20.286], [1.146, 3.392, 20.336], [-7.214, 4.658, 20.364], [-0.796, 9.46, 20.287], [-1.242, 6.572, 20.274], [-1.661, 3.787, 20.296], [-3.581, 9.822, 20.316], [-3.978, 6.981, 20.353], [-4.37, 4.229, 20.348]]}, "structure_relaxed_in_r2scan": {"lattice_angstrom": [[4.002, 8.005, 0.0], [-8.005, 4.002, 0.0], [-1.036, 2.014, 37.564]], "species": ["Ni", "Ni", "Ni", "Ni", "Ni", "Ni", "Ni", "Ni", "Ni", "Ni", "Ga", "Ga", "Ga", "Ga", "Ga", "Ga", "Ga", "Ga", "Ga", "Ga", "Ni", "Ni", "Ni", "Ni", "Te", "Te", "Te", "Te", "Te", "Be", "Be", "Be", "Be", "Be", "Te", "Te", "Te", "Te", "Te", "Be", "Be", "Be", "Be", "Be", "Te", "Te", "Te", "Te", "Te", "Be", "Be", "Be", "Be", "Be", "Te", "Te", "Te", "Te", "Te", "Be", "Be", "Be", "Be", "Be", "Te", "Te", "Te", "Te", "Te", "Be", "Be", "Be", "Be", "Be", "Te", "Te", "Te", "Te", "Te", "Be", "Be", "Be", "Be", "Be", "Te", "Te", "Te", "Te", "Te", "Be", "Be", "Be", "Be", "Be", "Te", "Te", "Te", "Te", "Te", "Be", "Be", "Be", "Be", "Be", "Te", "Te", "Te", "Te", "Te", "Ga", "Ni", "Ni", "Ni", "Ni", "Ga", "Ga", "Ga", "Ga", "Ga", "Ga", "Ga", "Ga", "Ga", "Ga", "Ni", "Ni", "Ni", "Ni", "Ni", "Ni", "Ni", "Ni", "Ni", "Ni", "Ga", "Ga", "Ga", "Ga", "Ga", "Ga", "Ga", "Ga", "Ga", "Ga", "Ni", "Ni", "Ni", "Ni", "Ni", "Ni", "Ni", "Ni", "Ni", "Ni", "Ga", "Ga", "Ga", "Ga", "Ga", "Ga", "Ga", "Ga", "Ga", "Ga"], "cartesian_positions_angstrom": [[-3.811, 9.446, -15.84], [-4.214, 6.59, -15.835], [1.323, 5.809, -15.807], [-1.282, 6.197, -15.818], [-4.502, 3.791, -15.704], [-7.511, 4.232, -15.689], [0.897, 2.958, -15.714], [-0.886, 9.046, -15.72], [1.773, 8.691, -15.563], [-1.724, 3.33, -15.528], [-2.836, 5.05, -14.314], [2.855, 6.972, -14.305], [-2.425, 7.813, -14.361], [-5.561, 8.199, -14.358], [-5.906, 5.391, -14.238], [-2.096, 10.63, -14.245], [0.197, 7.393, -14.214], [-0.169, 4.626, -14.188], [-3.4, 2.213, -14.105], [-0.59, 1.788, -14.083], [-3.837, 9.336, -13.307], [-4.146, 6.675, -13.306], [-7.534, 3.964, -12.852], [-4.463, 4.051, -12.874], [0.008, 6.002, -11.639], [0.009, 10.014, -11.355], [0.005, 2.005, -11.338], [-4.038, 5.821, -11.086], [-3.949, 10.184, -11.08], [1.91, 6.041, -9.99], [-1.894, 5.953, -9.989], [-1.995, 2.0, -9.962], [-1.922, 10.03, -9.832], [-6.07, 5.97, -9.829], [-1.967, 7.967, -8.527], [1.939, 8.011, -8.508], [1.977, 4.032, -8.525], [-1.934, 3.989, -8.504], [-5.998, 3.998, -8.401], [-3.998, 8.004, -7.119], [3.965, 7.987, -7.07], [-3.958, 4.018, -7.067], [-0.009, 8.002, -7.061], [0.017, 4.0, -7.06], [0.005, 10.012, -5.659], [-3.994, 6.018, -5.668], [-4.008, 9.99, -5.669], [-0.003, 1.992, -5.659], [0.001, 6.002, -5.649], [2.001, 6.004, -4.245], [-2.001, 2.001, -4.245], [-2.001, 6.004, -4.245], [-2.001, 10.006, -4.245], [-6.004, 6.004, -4.245], [2.001, 8.005, -2.83], [-2.001, 4.002, -2.83], [-2.001, 8.005, -2.83], [-6.004, 4.002, -2.83], [-6.004, 8.005, -2.83], [-4.002, 8.005, -1.415], [0.0, 0.0, -1.415], [0.0, 4.002, -1.415], [0.0, 8.005, -1.415], [-4.002, 4.002, -1.415], [-4.002, 10.006, 0.0], [0.0, 2.001, 0.0], [0.0, 6.004, 0.0], [0.0, 10.006, 0.0], [-4.002, 6.004, 0.0], [-2.001, 6.004, 1.415], [-2.001, 10.006, 1.415], [-6.004, 6.004, 1.415], [2.001, 6.004, 1.415], [-2.001, 2.001, 1.415], [-2.001, 8.005, 2.83], [-6.004, 4.002, 2.83], [-6.004, 8.005, 2.83], [2.001, 8.005, 2.83], [-2.001, 4.002, 2.83], [0.0, 4.002, 4.245], [0.0, 8.005, 4.245], [-4.002, 4.002, 4.245], [-4.002, 8.005, 4.245], [4.002, 8.005, 4.245], [0.011, 6.0, 5.659], [0.011, 10.001, 5.663], [-4.001, 6.0, 5.665], [-4.003, 10.002, 5.658], [-0.011, 2.002, 5.668], [-1.992, 9.969, 7.055], [-1.988, 5.974, 7.068], [-6.014, 6.03, 7.072], [2.009, 6.018, 7.088], [-2.004, 1.984, 7.106], [-6.065, 3.982, 8.416], [-1.952, 7.953, 8.49], [-1.969, 3.986, 8.506], [-5.943, 8.049, 8.508], [1.952, 7.989, 8.57], [-4.072, 3.997, 9.768], [3.976, 7.974, 9.907], [0.076, 4.037, 9.925], [-3.898, 7.996, 9.926], [-0.042, 7.865, 10.056], [-3.976, 5.935, 11.207], [-0.225, 10.056, 11.229], [0.23, 1.988, 11.219], [-3.913, 9.985, 11.376], [0.014, 5.858, 11.615], [-1.998, 2.651, 12.436], [-2.279, 5.2, 12.917], [-5.855, 5.913, 12.938], [-1.953, 10.847, 12.962], [-5.509, 8.77, 12.994], [-4.37, 4.233, 14.143], [-4.053, 7.039, 14.173], [-7.269, 4.572, 14.272], [-2.0, 1.057, 14.4], [-3.669, 9.798, 14.272], [1.557, 6.328, 14.42], [-1.232, 6.639, 14.434], [-0.788, 9.396, 14.408], [1.102, 3.474, 14.41], [-1.551, 3.796, 14.604], [0.341, 7.822, 15.782], [-2.96, 5.453, 15.76], [-5.638, 5.811, 15.697], [-6.07, 2.966, 15.772], [3.246, 7.453, 15.814], [-5.176, 8.707, 15.818], [-2.536, 8.226, 15.808], [-0.33, 2.198, 15.955], [0.071, 5.062, 15.986], [-3.31, 2.622, 15.959], [-2.03, 0.998, 17.316], [1.635, 6.253, 17.407], [1.276, 3.406, 17.351], [-7.174, 4.615, 17.348], [-0.892, 9.401, 17.354], [-1.247, 6.646, 17.325], [-1.632, 3.834, 17.311], [-3.637, 9.842, 17.394], [-4.081, 7.032, 17.311], [-4.514, 4.252, 17.271], [0.369, 7.85, 18.851], [-0.026, 4.979, 18.774], [-0.403, 2.232, 18.782], [3.21, 7.47, 18.915], [-2.453, 8.199, 18.877], [-2.87, 5.407, 18.721], [-3.25, 2.669, 18.722], [-5.21, 8.565, 18.973], [-5.594, 5.814, 18.951], [-6.034, 3.074, 18.896], [-2.069, 1.084, 20.312], [1.532, 6.217, 20.317], [1.119, 3.396, 20.374], [-7.222, 4.672, 20.393], [-0.787, 9.477, 20.286], [-1.246, 6.548, 20.27], [-1.671, 3.812, 20.301], [-3.595, 9.839, 20.355], [-3.961, 6.966, 20.376], [-4.351, 4.223, 20.348]]}}], "notes_on_the_results": {"notes": ["in cells 1, 2 and 3 the two interfaces together are rich in the semiconductor's anions, as the search could choose among a face's endings and add atoms; a real contact with fewer to draw on could have another barrier", "the search could add or remove atoms at the chemical potentials given, as if from a reservoir, and the interface energy includes what that gained; had the two crystals been their only source, with pure elements left over, the same cells would give 1.23 J/m², or less if those elements reacted in turn"]}, "run_times": ["structure search with the learned potential PET-MAD, 4 runs (103 to 174 atoms): 630 to 828 s each on 16 vCPUs (AMD EPYC).", "r²SCAN relaxation in our DFT code, 3 runs (134 to 174 atoms): 159 to 252 s each on 16 vCPUs (AMD EPYC, Intel Xeon).", "r²SCAN single point in our DFT code (134 atoms): 941 s on 16 vCPUs (AMD EPYC).", "r²SCAN single point in our DFT code, 2 runs (164 to 174 atoms): 195 to 203 s each on 60 vCPUs (AMD EPYC, Intel Xeon)."]}